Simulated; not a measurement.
{"formula": "BaC2", "space_group": "I4/mmm", "property": "the formation energy and the cohesive energy", "method": {"name": "the RPA on formation and cohesion, starting from the crystal as relaxed in r²SCAN", "program": "VASP 6.6.1", "as_run": ["VASP calculated the energy by the RPA, with exact exchange, on r²SCAN's orbitals, for the structure that r²SCAN relaxed, and moved no atom."], "by_quantity": ["formation energy, cohesive energy: RPA"], "in_general": "Exact exchange plus correlation in the random-phase approximation (RPA), on r²SCAN's orbitals, for the relaxed crystal, its elements and most free atoms, without vibrations. It takes metals and magnets. In our tests it missed 41 measured formation enthalpies by 0.05 eV per atom on average, and r²SCAN by 0.07. Twelve light insulators' cohesive energies were 0.1 to 0.4 eV per atom below the measurements in Goldzak et al. (2022). VASP gives the exchange and correlation energies. In a second check, our DFT code repeats them for the crystal and most elements, but no free atom. Our own scripts combine and extrapolate runs with several cutoffs, k-meshes, boxes and frozen cores.", "caveats": ["The error is judged from the changes with the k-mesh and from tests against a second program. The cohesive energy's error also has an allowance for the free atoms, which is largest, and partly a guess, for an open d shell. Both errors leave out the RPA's own error.", "The RPA's orbitals, r²SCAN's and not PBEsol's, were chosen here partly because they matched measured energies and volumes slightly better, in tests that may have included this crystal."]}, "notes": ["VASP calculated the energy by the RPA, with exact exchange, on r²SCAN's orbitals, for the structure that r²SCAN relaxed, and moved no atom.", "The error is judged from the changes with the k-mesh and from tests against a second program. The cohesive energy's error also has an allowance for the free atoms, which is largest, and partly a guess, for an open d shell. Both errors leave out the RPA's own error. Between two forms of one formula the elements cancel, which usually leaves an error of 0.01 to 0.025 eV per atom. The calculations went as far as 64 k-points for BaC₂, with reduced cutoffs on the finest mesh."], "structure": {"cell": {"a": 4.378, "c": 7.243}, "sites": [["Ba", "2a", 0, 0, 0], ["C", "4e", 0, 0, 0.4134]], "relaxed_in": "r²SCAN", "starting_structure": "a calculated one from the Materials Project"}, "values": {"formation_energy_by_the_RPA_in_eV_per_atom": -0.19, "cohesive_energy_by_the_RPA_in_eV_per_atom": 5.53}, "notes_on_the_results": {"notes": ["Formation energy by the RPA: −0.19 ± 0.03 eV per atom, from bcc Ba (space group Im-3m) and graphite (space group P6_3/mmc), whose energies were found beforehand. Solid Ba and C are as r²SCAN+rVV10 relaxed them.", "r²SCAN itself gives a formation energy of −0.087 eV per atom.", "Cohesive energy by the RPA: 5.53 ± 0.05 eV per atom, from free atoms, without zero-point motion. For comparison, it gives 1.80 for bcc Ba and 7.10 for graphite, in eV per atom.", "r²SCAN itself gives a cohesive energy of 5.84 eV per atom. On the same structure as the RPA, exact exchange alone gives 4.0 eV per atom."], "on_the_method": {"uncertainty_of_the_calculation": {"formation energy": "0.03 eV per atom", "cohesive energy": "0.05 eV per atom"}}}, "run_times": {"this_calculation": ["Choice of k-meshes: 2 s on 4 vCPUs (AMD EPYC).", "VASP, r²SCAN ground state, 4 runs (3 atoms): from 14 s (16 k-points) to 36 s (864 k-points) on 16 vCPUs (Intel Xeon), summing to 87 s.", "VASP, RPA@r²SCAN total energy with its ground state (3 atoms, 16 k-points, 540 eV cutoff, all bands, 360 eV response cutoff): 7.4 min on 16 vCPUs (Intel Xeon).", "VASP, RPA@r²SCAN total energy at reduced cutoffs with its ground state, 3 runs (3 atoms, 400 eV cutoff, bands to 220 eV, 150 eV response cutoff): from 49 s (16 k-points) to 1.8 min (4×4×4 k-mesh) on 16 vCPUs (Intel Xeon), summing to 3.6 min.", "Together these used 3.3 vCPU-hours."]}}